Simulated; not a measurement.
{"formula": "RaLaFeO4", "space_group": "I4mm", "property": "band gap", "method": {"name": "HSE06, without phonons or spin–orbit coupling, but for the values that name the coupling", "program": "dft", "known_error": "In our tests on 44 magnetic insulators of 3d metals, HSE06 missed the measured gap, mostly an edge of absorption, by 0.7 eV on average, and was usually too wide."}, "notes": ["Whether the gap is direct is judged in the zone of the magnetic cell, which is twice as large as the crystal's primitive cell and folds its bands.", "Excitations within a partly filled d shell can absorb light far below this gap.", "That is with the moments along c, and is only an estimate, since a magnet's band edges may be other states in the two methods.", "The remaining notes are on the crystal's structure and ground state.", "Nearly all the compounds of Ra from which the hull is built are copies of like elements' compounds, so a missing competing phase is likelier than usual.", "r²SCAN+U can choose the wrong magnetic order, or give one to a crystal that really has none."], "values": {"band_gap_eV": 3.58, "gap_type": "indirect, but nearly direct", "least_direct_gap_eV": 3.59, "band_gap_with_spin_orbit_eV": 3.55, "sizes_of_the_largest_moments_within_atomic_spheres_μB": {"Fe": 3.84, "O": 0.19}}, "structure": {"cell": {"a": 3.935, "c": 14.015}, "sites": [["Ra", "2a", 0, 0, 0], ["La", "2a", 0, 0, 0.2852], ["Fe", "2a", 0, 0, 0.6674], ["O", "2a", 0, 0, 0.4442], ["O", "2a", 0, 0, 0.8047], ["O", "4b", 0, 0.5, 0.1583]], "relaxed_in": "r²SCAN+U (U = 2.5 eV on Fe)", "starting_structure": "a guess, made by putting other elements into another crystal's structure, with its cell estimated from like compounds, by learned potentials and a fit to DFT's volumes"}, "ground_state": {"method": "r²SCAN+U", "program": "dft", "energy_above_hull_meV_per_atom": 46, "band_gap_eV": 2.59, "band_gap_with_spin_orbit_eV": 2.57, "magnetic_order": "antiferromagnetic"}, "notes_on_the_results": {"notes": ["The gap with spin–orbit coupling is HSE06's, less the 0.03 eV that the coupling takes from the gap in r²SCAN+U on this structure."]}, "run_times": {"this_property": ["HSE06 single point with band energies (14 atoms, 36 k-points, bands at 6 k-points, spin-polarised): 42 s on 32 vCPUs (Intel Xeon)."]}}